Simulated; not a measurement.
{"formula": "Ba4GeAs4", "space_group": "P4_2/nmc", "property": "electric field gradients and quadrupole couplings", "method": {"name": "r²SCAN+rVV10", "program": "dft", "known_error": "In our tests on 74 crystals, 83 quadrupole couplings of various elements lay typically 10% from the measured ones, and within 25% four times in five, though small ones can be far off."}, "notes": ["The gradients are for atoms at rest. Vzz is the tensor's principal value of largest size. A coupling is the size of eQVzz/h, for the isotope's tabulated quadrupole moment Q (Stone, IAEA, INDC(NDS)-0833, 2021)."], "caution": "Some of these results are doubtful; see the notes after them.", "values": {"sites": {"Ba": {"Vzz_1e21_V_per_m2": -5.26, "asymmetry": 0.83, "isotope": "137Ba", "quadrupole_coupling_size_MHz": 30.0, "highest_NQR_line_MHz": 16.6}, "Ge": {"Vzz_1e21_V_per_m2": 0.178, "asymmetry": 0.0, "isotope": "73Ge", "quadrupole_coupling_size_MHz": 0.845, "highest_NQR_line_MHz": 0.141}, "As": {"Vzz_1e21_V_per_m2": 24.5, "asymmetry": 0.25, "Vzz_axis": "towards a neighbouring Ge", "isotope": "75As", "quadrupole_coupling_size_MHz": 184, "highest_NQR_line_MHz": 93.0}}}, "structure": {"origin_choice": 2, "cell": {"a": 9.39, "c": 6.825}, "sites": [["Ba", "8g", 0.25, 0.0174, 0.5637], ["Ge", "2a", 0.75, 0.25, 0.75], ["As", "8g", 0.25, 0.5277, 0.0512]], "relaxed_in": "r²SCAN+rVV10", "starting_structure": "a calculated one from the Alexandria database"}, "ground_state": {"method": "r²SCAN+rVV10", "program": "dft", "energy_above_hull_meV_per_atom": 29, "magnetic_order": "none"}, "notes_on_the_results": {"notes": ["By Löwdin's projections, As's p orbital along the axis of Vzz holds 1.03 electrons, and the two across it 1.44 each on average. These counts move charge from anions to cations, so they compare only between sites with like neighbours, and to about 0.03 electron. In our tests such counts followed large changes of a gradient, but not always those of about 10%.", "Where the asymmetry is near 1, Vzz's sign and axis say little.", "The remaining notes are on the crystal's structure and ground state.", "The crystal lies 29 meV per atom above another structure of this formula, a measured one (COD 1536005) in space group P-43n.", "In r²SCAN+rVV10, a gap as narrow as this crystal's is often half the real one, or less."]}, "run_times": {"this_property": ["r²SCAN+rVV10 single point with electric field gradients (18 atoms, 72 k-points): 41 s on 4 vCPUs (AMD EPYC).", "r²SCAN+rVV10 single point (18 atoms, 72 k-points): 48 s on 4 vCPUs (AMD EPYC).", "Together these used 5.9 vCPU-minutes."]}}